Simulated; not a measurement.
{"film": "amorphous Ga–Zn oxide (Ga:Zn = 2:1)", "defect": "one H in an oxygen vacancy", "method": "Plane-wave PAW DFT in VASP 6.6.1, with the potentials In_d, Ga_d_GW, Zn, O and H, at 450 eV, in a periodic amorphous cell of about 72 metal atoms, made self-consistent at the one k-point (¼, ¼, ¼). Each run begins with a rough one in PBEsol, which in a charged cell gives a BRMIX warning, as it starts from neutral atoms. Every run is a single point at a structure that r²SCAN relaxed in our DFT code, in a cell that a learned potential had quenched. A defect's structure is a minimum from a search about one site. It needn't be the lowest there, nor its charge the stable one. The cell has one defect for about 100 O, and a uniform background cancels any charge. Its O are matched to the perfect film's by the least movement, which also names any vacant site, and a distance from the defect is from the nearest of that site and its H. r²SCAN and LAK are meta-GGAs, and HSE06 is a screened hybrid. A hyperfine coupling, as ESR or ENDOR sees it, is between the cell's one unpaired electron and a nucleus, with the atoms at rest, scalar relativity and no spin–orbit coupling. It has an isotropic (Fermi contact) part and a dipolar one, and its principal values include both. The core's polarisation is included for O, and left out for the metals. The nuclear g-factors are 5.586 for ¹H, −0.758 for ¹⁷O, 1.231 for ¹¹⁵In, 1.344 for ⁶⁹Ga and 0.350 for ⁶⁷Zn, from PySCF's table. An atom's spin is that within its own sphere, so the atoms' spins add up to less than one, and H's small sphere holds only about 37% of a neutral H atom's. The spread is the share of the atoms over which the spin lies, by the participation ratio of their spins' sizes. The pattern's standard deviation is that in field of all the ESR lines together, resolved splittings included, from the couplings of all the cell's In, Ga and H, taken as those isotopes, over all directions, at a g of 2 and in a much greater field. It isn't one line's width, and where one nucleus gives most of it, ESR may see separate lines. In, Ga and Zn count as bonded to O within 2.65, 2.35 and 2.5 Å, and to H within 2.45, 2.2 and 2.25, and H to O within 1.3.", "film's_making": "The film is modelled by 8 cubic, periodic and stoichiometric cells of 168 atoms, with no surface and no hydrogen of their own. A learned potential cooled each from a melt, at 10 K/ps from 1,900 to 700 K, at no pressure. r²SCAN relaxed the cells to zero pressure, though a cube keeps a shear stress of about 1 GPa, and aged them: it put a vacancy (neutral, and +2) or a proton at each O, or a hydride beside each metal atom, relaxed, undid that and relaxed again, and kept any form that was over 0.04 eV lower with no O–O or metal–metal bond. A wider search can still find lower ones. A sputtered or ALD film isn't made so, and its structure may differ.", "known_errors": "Such a form is almost never the stable one, and many sites have none. Of about 2,100, 99% lay over the mean of the two neighbouring charges in HSE06, and a neutral H atom by 1.7 to 3.2 eV. In eight small radicals in r²SCAN, each element's largest principal values were on average within 3% of those of PySCF with all electrons. In another, whose spin lies in a p orbital of O, r²SCAN's isotropic part there was 50% too large, and HSE06's 4%. At a Zn with spin in its d shell, the core's term that is left out can exceed the isotropic coupling. In six defects' cells in r²SCAN, four k-points moved the largest isotropic coupling by at most 3%, though in three the gap closed, so a larger cell, which wasn't tried, might not hold the electron so. LAK's and HSE06's values are at r²SCAN's structure, and would differ at their own. No second code has repeated a film.", "lab_check": "Against the largest principal values at ten nuclei, of interstitial Zn in ZnSe, H in CaF₂, muonium in MgO and the radicals ZnH, GaO and InO, HSE06's median miss was 5%, with eight within 30%, which passes our bars of 15% and three quarters. r²SCAN's was 5%, and LAK's 6%. But the only Ga and In among them, in GaO and InO, were 46 and 68% too small in HSE06, 30 and 44% in r²SCAN, and 10 and 12% in LAK. We found no measured coupling of a vacancy, or in a film.", "series": "Hyperfine couplings: single H atoms in oxygen vacancies in amorphous Ga–Zn oxide (Ga:Zn = 2:1)", "cell": {"name": "cell 7, site 136", "atoms_with_no_defect": "Ga48 Zn24 O96", "side_Å": 12.9, "film's_density_g/cm³": 5.08}, "charge": "0", "hydrogen_is": "H on metal", "metals_about_the_vacant_site_in_the_perfect_film": "Ga2Zn", "electrons": "one more than O²⁻, OH⁻, H⁻ and H₂ need", "spin's_spread": {"r²SCAN": 0.048, "LAK": 0.047, "HSE06": 0.043}, "atom_with_the_most_spin_in_its_sphere": {"r²SCAN": "Ga 12", "LAK": "Ga 12", "HSE06": "Ga 12"}, "nuclei,_which_are_any_H_and_the_atoms_with_the_most_spin_or_contact_density": [{"nucleus": "¹H of atom 167", "neighbours_(and_how_many_O_each_metal_has)": "Ga at 1.62 Å (3 O), Ga at 1.75 Å (4 O); nearest O at 2.53 and 2.58 Å", "spin_in_s,_p_and_d": {"r²SCAN": "0.000 0.000 0.000", "LAK": "0.000 0.000 0.000", "HSE06": "0.000 0.000 0.000"}, "isotropic_coupling_MHz": {"r²SCAN": 1.3, "LAK": 1.1, "HSE06": 1.1}, "principal_values_MHz": {"r²SCAN": [0.4, 0.8, 2.8], "LAK": [0.2, 0.6, 2.6], "HSE06": [0.1, 0.5, 2.6]}}, {"nucleus": "⁶⁹Ga of atom 12", "neighbours": "O at 1.80, 1.80 and 1.92 Å; nearest metal Ga at 2.80 Å", "from_the_defect_Å": 1.65, "in_the_perfect_film": "O at 1.80, 1.80, 1.86 and 1.93 Å; nearest metal Zn at 2.79 Å", "moved_from_there_Å": 0.45, "spin_in_s,_p_and_d": {"r²SCAN": "0.055 0.093 0.015", "LAK": "0.056 0.093 0.014", "HSE06": "0.058 0.099 0.016"}, "isotropic_coupling_MHz": {"r²SCAN": 1029, "LAK": 1044, "HSE06": 1062}, "principal_values_MHz": {"r²SCAN": [964, 966, 1158], "LAK": [974, 976, 1181], "HSE06": [993, 995, 1197]}}, {"nucleus": "⁶⁹Ga of atom 7", "neighbours": "O at 1.82, 1.86 and 1.87 Å; nearest metal Ga at 2.80 Å", "from_the_defect_Å": 1.78, "in_the_perfect_film": "O at 1.80, 1.86, 1.88 and 1.88 Å; nearest metal Ga at 3.18 Å", "moved_from_there_Å": 0.16, "spin_in_s,_p_and_d": {"r²SCAN": "0.043 0.069 0.017", "LAK": "0.042 0.068 0.016", "HSE06": "0.044 0.074 0.018"}, "isotropic_coupling_MHz": {"r²SCAN": 800, "LAK": 781, "HSE06": 805}, "principal_values_MHz": {"r²SCAN": [747, 749, 903], "LAK": [725, 727, 892], "HSE06": [750, 751, 913]}}, {"nucleus": "¹⁷O of atom 105", "neighbours_(and_how_many_O_each_metal_has)": "Ga at 1.86 Å (3 O), Ga at 1.87 Å (4 O), Ga at 2.06 Å (5 O)", "from_the_defect_Å": 2.69, "in_the_perfect_film": "Ga at 1.86 Å (4 O), Ga at 1.86 Å (4 O), Ga at 2.04 Å (5 O)", "moved_from_there_Å": 0.33, "spin_in_s,_p_and_d": {"r²SCAN": "0.006 0.068 0.000", "LAK": "0.006 0.071 0.000", "HSE06": "0.006 0.065 0.000"}, "isotropic_coupling_MHz": {"r²SCAN": -50.3, "LAK": -53.3, "HSE06": -48.8}, "principal_values_MHz": {"r²SCAN": [-36.1, -36.7, -78.0], "LAK": [-39.7, -40.1, -80.1], "HSE06": [-35.0, -35.7, -75.6]}}, {"nucleus": "¹⁷O of atom 124", "neighbours_(and_how_many_O_each_metal_has)": "Ga at 1.80 Å (3 O), Zn at 1.98 Å (5 O), Zn at 1.98 Å (5 O)", "from_the_defect_Å": 2.04, "in_the_perfect_film": "Ga at 1.80 Å (4 O), Zn at 1.90 Å (4 O), Zn at 1.97 Å (5 O)", "moved_from_there_Å": 0.63, "spin_in_s,_p_and_d": {"r²SCAN": "0.003 0.070 0.000", "LAK": "0.003 0.069 0.000", "HSE06": "0.003 0.066 0.000"}, "isotropic_coupling_MHz": {"r²SCAN": -26.5, "HSE06": -24.0}, "principal_values_MHz": {"r²SCAN": [-12.5, -12.6, -54.5], "LAK": [-15.6, -15.9, -55.1], "HSE06": [-10.5, -10.8, -50.9]}}, {"nucleus": "⁶⁷Zn of atom 56", "neighbours": "O at 1.94, 1.98, 2.05, 2.22 and 2.27 Å; nearest metal Ga at 3.12 Å", "from_the_defect_Å": 3.34, "in_the_perfect_film": "O at 1.90, 1.93, 1.97 and 2.04 Å; nearest metal Ga at 3.11 Å", "moved_from_there_Å": 0.69, "spin_in_s,_p_and_d": {"r²SCAN": "0.003 0.003 0.005", "LAK": "0.003 0.003 0.004", "HSE06": "0.003 0.003 0.003"}, "isotropic_coupling_MHz": {"r²SCAN": 13.4, "LAK": 13.3, "HSE06": 11.6}, "principal_values_MHz": {"r²SCAN": [11.9, 12.6, 15.7], "LAK": [11.9, 12.5, 15.4], "HSE06": [10.5, 10.9, 13.4]}}, {"nucleus": "⁶⁷Zn of atom 66", "neighbours": "O at 1.96, 1.98, 1.98, 2.02 and 2.36 Å; nearest metal Ga at 3.07 Å", "from_the_defect_Å": 2.06, "in_the_perfect_film": "O at 1.97, 2.01, 2.02, 2.10 and 2.13 Å; nearest metal Ga at 2.79 Å", "moved_from_there_Å": 0.45, "spin_in_s,_p_and_d": {"r²SCAN": "-0.001 -0.001 0.001", "LAK": "-0.001 -0.001 0.001", "HSE06": "-0.001 -0.001 0.001"}, "isotropic_coupling_MHz": {"r²SCAN": -5.1, "LAK": -5.3, "HSE06": -4.6}, "principal_values_MHz": {"r²SCAN": [-4.7, -5.2, -5.4], "LAK": [-4.9, -5.4, -5.6], "HSE06": [-4.2, -4.7, -4.8]}}], "ESR_pattern's_standard_deviation_mT": {"whole": {"r²SCAN": 52.3, "LAK": 52.3, "HSE06": 53.4}, "without_the_nucleus_that_adds_most": {"r²SCAN": 32.1, "LAK": 31.4, "HSE06": 32.3}}, "run_times": ["r²SCAN single point with spin, and hyperfine couplings, in VASP (168 atoms): 3,418 s on 16 vCPUs (AMD EPYC).", "LAK single point with spin, and hyperfine couplings, in VASP (168 atoms): 1,310 s on 16 vCPUs (Intel Xeon).", "HSE06 single point with spin, and hyperfine couplings, in VASP (168 atoms): 3,312 s on 32 vCPUs (Intel Xeon)."]}